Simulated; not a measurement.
{"formula": "ZnSb2O6", "space_group": "P4_2/mnm", "property": "relaxed structure and ground state", "method": {"name": "r²SCAN", "program": "dft", "spin_orbit_shift_from": {"band gap": "r²SCAN+SOC", "formation energy": "r²SCAN+SOC"}, "in_general": "The crystal is relaxed with density functional theory in a plane-wave PAW code, using r²SCAN, a meta-GGA functional, with spin. DFT starts from a learned potential's guess (PET-MAD or PET-OMat) where that lies near the starting structure, and from the starting structure too where the guess goes far. A few collinear magnetic orders are tried wherever a moment survives, and the relaxation keeps the starting symmetry unless such an order lowers it. All this is at 0 K, for perfectly ordered crystals, without zero-point energy, spin–orbit coupling, a Hubbard U or long-range dispersion forces."}, "values": {"volume_Å3_per_atom": 11.32, "density_g_per_cm3": 6.6, "formation_energy_eV_per_atom": -1.604, "cohesive_energy_eV_per_atom": 4.23, "band_gap_eV": 1.65, "least_direct_gap_eV": 1.67, "formation_energy_with_spin_orbit_eV_per_atom": -1.595, "band_gap_with_spin_orbit_eV": 1.66, "magnetic_order": "none"}, "structure": {"cell": {"a": 4.682, "c": 9.294}, "sites": [["Zn", "2a", 0, 0, 0], ["Sb", "4e", 0, 0, 0.3322], ["O", "4f", 0.3111, 0.3111, 0], ["O", "8j", 0.3007, 0.3007, 0.3267]], "relaxed_in": "r²SCAN", "starting_structure": "a measured one from the Crystallography Open Database", "before_relaxation": {"space_group": "P4_2/mnm", "cell": {"a": 4.664, "c": 9.263}, "sites": [["Zn", "2a", 0, 0, 0], ["Sb", "4e", 0, 0, 0.3322], ["O", "4f", 0.315, 0.315, 0], ["O", "8j", 0.304, 0.304, 0.325]]}}, "measured": ["Measured at an unlisted temperature: a = 4.664 Å and c = 9.263 Å (Ercit et al., The Canadian Mineralogist, 2002; COD 9004697). The relaxed volume is 1.1% larger. In the measured cell, the relaxed fractional coordinates put every atom within 0.03 Å of its measured place."], "notes_on_the_results": {"notes": ["Relaxed ZnSb₂O₆: space group P4_2/mnm, 18 atoms in the primitive cell, 11.32 Å³ per atom, 6.60 g/cm³", "Neighbours: Zn has 6 O (2 at 2.06 and 4 at 2.08 Å) [ZnO₆ octahedron, angles 79 to 101°]. Sb has 6 O (2 at 1.98, 2 at 1.99 and 2 at 2.00 Å) [SbO₆ octahedron, angles 77 to 100°]. O1 has 2 Sb at 2.00 Å and 1 Zn at 2.06 Å. O2 has 2 Sb at 1.98 and 1.99 Å and 1 Zn at 2.08 Å. The shortest Zn–Sb distance is 3.09 Å and Sb–Sb 3.12 Å.", "Formation energy: −1.604 eV per atom, from hcp Zn (space group P6_3/mmc), rhombohedral Sb (space group R-3m) and O₂ molecules.", "Magnetism: no moments survive from a start with parallel spins.", "Band gap (r²SCAN): 1.65 eV, indirect, from a point near k = (0.43, 0, 0) to Γ. The least direct gap is 1.67 eV, at Γ. Here k is in the reciprocal axes of the conventional cell.", "Band gap in r²SCAN, with spin–orbit coupling: 1.66 eV, against 1.65 eV without it. With it the least direct gap is 1.67 eV.", "In r²SCAN the coupling raises the formation energy by 0.009 eV per atom, to −1.595."]}, "run_times": {"this_calculation": ["r²SCAN single point, 3 runs (18 atoms): from 5 s (36 k-points) to 18 s (192 k-points) on 4 vCPUs (AMD EPYC), summing to 41 s.", "r²SCAN relaxation (18 atoms, 75 k-points, 6 steps): 8 s on 4 vCPUs (AMD EPYC).", "r²SCAN single point with band energies (18 atoms, 75 k-points, bands at 58 k-points): 6 s on 16 vCPUs (AMD EPYC).", "r²SCAN single point with band energies (18 atoms, 75 k-points, bands at 15 k-points): 7 s on 4 vCPUs (AMD EPYC).", "r²SCAN+SOC single point with band energies (18 atoms, 36 k-points, bands at 10 k-points): 6 s on 16 vCPUs (AMD EPYC).", "Together these used 6.9 vCPU-minutes."]}}